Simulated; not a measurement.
{"formula": "YCoO3", "space_group": "Pnma", "property": "lattice thermal conductivity", "of": {"temperature_K": 600}, "method": {"name": "the phonons' Boltzmann equation with three-phonon, four-phonon and isotope scattering, and wave-like tunnelling between branches, on forces from r²SCAN+U", "program": "The DFT code, phono3py 4.13 and FourPhonon 1.3, with our own scripts for the force constants", "known_error": "In our test of r²SCAN near 300 K on 44 crystals that are bonded in three dimensions, it lay typically 13% above single crystals' measured values and 50% above polycrystals', and one in ten was off by a factor of 2."}, "notes": ["The crystal is taken as perfectly ordered, and any mixing of its elements on one kind of site, as in a solid solution, would usually lower the conductivity, and greatly if their masses differ widely.", "The conductivity is a mean over directions, for the perfect lattice as it is at 0 K, whether or not that survives to this temperature.", "The force constants were fitted to the forces in 70 randomly displaced supercells, with Born charges found by perturbation theory with r²SCAN+U.", "The strongest bonds set the cubic forces' share, which says little of a loosely held atom.", "The carriers' medians are weighted by the heat that each mode carries, and that of the free path needn't be the product of the other two. These medians follow whichever modes still carry the heat, so more scattering can raise them.", "Branches are counted from the lowest at each wavevector.", "The phonons' mesh has 315 wavevectors, and a listed mode's share of the heat is that of all its equivalent wavevectors together. The modes nearest Γ also stand for the longer waves that the mesh misses, so their shares, and those of the lowest frequencies, depend on the mesh.", "Tunnelling between branches is in the conductivity, and is left out of the shares of the heat and of the medians.", "The grains' walls are taken to scatter every phonon. The values by axis within one grain have the bulk crystal's tunnelling.", "An element's sites are numbered in the order in which the structure lists them.", "Wavevectors q are in the reciprocal axes of the conventional cell.", "The remaining notes are on the crystal's structure and ground state.", "A real form can lie above another if it is made at high pressure or temperature. DFT can also misrank two forms, as r²SCAN puts rutile above anatase, and hcp Co above bcc.", "In a compound of low-spin Fe, Co or Ni without moments, the gap in r²SCAN+U can be too wide as well as too narrow."], "caution": "The crystal's structure or ground state is in some doubt; see the notes after the results.", "values": {"conductivity_W_per_m_K": 5.1, "conductivity_by_axis_W_per_m_K": {"a": 5.2, "b": 5.0, "c": 5.1}, "isotopically_pure_conductivity_W_per_m_K": 5.1, "conductivity_in_100_nm_grains_W_per_m_K": 3.9, "conductivity_by_axis_within_one_100_nm_grain_W_per_m_K": {"a": 4.0, "b": 4.0, "c": 3.8}, "frequency_below_which_heat_is_carried_in_100_nm_grains_cm-1": {"50%": 99, "90%": 315}, "percent_of_heat_by_the_lowest_three_branches_in_100_nm_grains": 63, "lattice_thermal_diffusivity_mm2_per_s": 1.4, "isochoric_heat_capacity_MJ_per_m3_K": 3.73, "heat_carriers": {"median_free_path_nm": 24, "median_speed_km_per_s": 3.8, "median_lifetime_ps": 5.0, "percent_of_heat_capacity_that_carries_half_the_heat": 0.55}, "frequency_below_which_heat_is_carried_cm-1": {"50%": 85, "90%": 278}, "percent_of_heat_by_frequency_cm-1": {"0 to 50": 16, "50 to 100": 45, "100 to 150": 17, "150 to 200": 4, "200 to 250": 5, "250 to 300": 4, "300 to 350": 2, "350 to 400": 1, "400 to 450": 1, "over 450": 4}, "percent_of_heat_by_branch": {"1": 24, "2": 21, "3": 26, "4": 3, "5": 2, "6": 1, "7 to 60": 22}, "modes_that_carry_the_most_heat": [{"branch": 3, "at": "q = (0, 0, 1/9)", "equivalent_wavevectors": 2, "frequency_cm-1": 51, "speed_km_per_s": 7.0, "lifetime_ps": 31, "percent_of_heat": 6.2}, {"branch": 3, "at": "q = (1/7, 0, 0)", "equivalent_wavevectors": 2, "frequency_cm-1": 62, "speed_km_per_s": 6.6, "lifetime_ps": 14, "percent_of_heat": 3.3}, {"branch": 3, "at": "q = (1/7, 1/5, 1/9)", "equivalent_wavevectors": 8, "frequency_cm-1": 109, "speed_km_per_s": 6.7, "lifetime_ps": 4.3, "percent_of_heat": 3.1}, {"branch": 3, "at": "q = (1/7, 1/5, 0)", "equivalent_wavevectors": 4, "frequency_cm-1": 95, "speed_km_per_s": 7.0, "lifetime_ps": 6.2, "percent_of_heat": 2.8}, {"branch": 3, "at": "q = (1/7, 0, 1/9)", "equivalent_wavevectors": 4, "frequency_cm-1": 87, "speed_km_per_s": 7.0, "lifetime_ps": 5.5, "percent_of_heat": 2.4}, {"branch": 1, "at": "q = (0, 1/5, 1/9)", "equivalent_wavevectors": 4, "frequency_cm-1": 47, "speed_km_per_s": 3.9, "lifetime_ps": 17, "percent_of_heat": 2.4}, {"branch": 3, "at": "q = (0, 1/5, 0)", "equivalent_wavevectors": 2, "frequency_cm-1": 71, "speed_km_per_s": 7.5, "lifetime_ps": 6.9, "percent_of_heat": 2.3}, {"branch": 1, "at": "q = (1/7, 0, 0)", "equivalent_wavevectors": 2, "frequency_cm-1": 41, "speed_km_per_s": 4.5, "lifetime_ps": 19, "percent_of_heat": 2.2}], "heat_capacity_weighted_anharmonic_linewidth_percent_of_frequency": 2.7, "cubic_forces_at_classical_thermal_displacements_percent_of_harmonic": 20, "four_phonon_percent_of_heat_carrying_phonons_scattering": 8, "tunnelling_percent_of_conductivity": 11}, "structure": {"cell": {"a": 5.404, "b": 7.372, "c": 5.145}, "sites": [["Y", "4c", 0.0678, 0.25, 0.4825], ["Co", "4a", 0, 0, 0], ["O", "4c", 0.4737, 0.25, 0.5961], ["O", "8d", 0.2004, 0.5488, 0.6956]], "relaxed_in": "r²SCAN+U (U = 2.3 eV on Co)", "starting_structure": "a calculated one from the Materials Project"}, "ground_state": {"method": "r²SCAN+U", "program": "dft", "energy_above_hull_meV_per_atom": 17, "magnetic_order": "none"}, "notes_on_the_results": {"notes": ["The conductivity would be 9% higher without four-phonon scattering, and unchanged in the relaxation-time approximation.", "Our own correction for the longest sound waves, which phono3py's mesh samples poorly, gives 15% of the conductivity.", "Tunnelling isn't calculated again for the mean values without four-phonon scattering, with one isotope of each element and in grains, but is held at 0.56 W/(m K).", "By the fitted force constants, the lowest optical mode at Γ is 125 cm⁻¹, with 75% of its kinetic energy on Y, 13% on O (13% on O2) and 12% on Co; and the lowest mode of the waves that double the cell, at q = (0, 1/2, 0), is 87 cm⁻¹, moving the atoms mostly along c, with 54% of its kinetic energy on Y, 24% on Co and 21% on O (15% on O2).", "A separate calculation of its harmonic spectrum, by frozen waves, found no imaginary mode at its own wavevectors.", "The remaining notes are on the crystal's structure and ground state.", "The crystal lies 17 meV per atom above another structure of this formula, one from our own calculations in space group P2_1/m."]}, "run_times": {"this_property": ["Drawing of randomly displaced supercells: 2 s on 4 vCPUs (AMD EPYC).", "r²SCAN+U single point, 74 runs: from 13 s (60 atoms, 12 k-points) to 70 s (100 atoms, 18 k-points) on 16 vCPUs, summing to 35 min.", "r²SCAN+U DFPT permittivity and Born charges with their ground state (20 atoms, 72 k-points, 288-point k-mesh for the field's response in a reduced basis): 2.9 min on 16 vCPUs (AMD EPYC).", "phono3py and FourPhonon, phonon Boltzmann transport with three-phonon scattering and randomly sampled four-phonon processes, after a fit of force constants to given forces (20 atoms, 315 three-phonon q-points): 6.8 min on 16 vCPUs (Intel Xeon).", "Together these used 12 vCPU-hours."]}}